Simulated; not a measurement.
{"title": "NF₂• taking H from (*C)₃CH, on diamond(111), with one H on each top C atom", "sort": "abstraction by a radical", "process": "chemical etching, by neutral molecules or atoms in a vacuum, with no ions, light or solvent", "equation": "(*C)₃CH + NF₂(g) → (*C)₃C• + NHF₂(g)", "notation": "A star marks an atom that is bound to the rest of the solid, a dot a dangling bond, and (g) one molecule or atom in the gas.", "surface": "diamond(111), with one H on each top C atom.", "molecules": ["NF₂, nitrogen difluoride"], "series": [{"series": "A radical takes an atom from the surface (the surface: diamond(111), with one H on each top C atom; the site: 1; the bond: to H; the atom's end groups: H; the atom's bonds to the solid: 3)", "what_changes": "the etchant", "here": "NF₂"}, {"series": "A radical takes an atom from the surface (the etchant: NF₂; the atom's end groups: H; the atom's bonds to the solid: 3; the kind of bond: an end group's)", "what_changes": "the surface and its site", "here": "diamond(111), with one H on each top C atom; site 1; (*C)₃CH; bond to H"}], "method": {"slab": "The slab was cut from the bulk crystal, with 3 bilayers and an H-capped back. The lowest bilayer and its H are held. For this record DFT relaxed all but the 48 held atoms of the slab's 128 (C₉₆H₃₂), in a periodic cell of 10.06 by 10.06 Å at 120° (0.88 nm²) that is 22.5 Å high. The cell's sides and the held atoms' places were set beforehand, with our DFT code, another plane-wave PAW code.", "dft": "Plane-wave PAW DFT in VASP 6.6.1, with a cutoff of 500 eV, a 2×2 mesh of k-points shifted from Γ by 0.5 and 0.5 of a step, Gaussian smearing of 0.01 eV and a dipole correction. Each gas is one molecule in a box, at the same cutoff. The PAW datasets are VASP's C_GW_new, F_GW_new, H_GW and N_GW_new, whose projectors are applied in real space on slabs. Structures were converged on r²SCAN+rVV10's own forces, to 0.03 eV/Å unless a doubt says otherwise, by our optimiser, in which a learned potential only chooses the next point. Each energy is then a single point from a fresh start, with its total moment held at a whole number. Where a closed shell on a slab had orbitals that polarise easily, or a narrow gap, a start with opposed moments was tried too, and a triplet if that won, if the gap was narrow or, in r²SCAN+rVV10, if one atom had filled and empty levels close together. A molecule with a small gap was tried at other total moments. Other methods began from r²SCAN+rVV10's moments, and on a slab kept an open shell's total. The lowest state is given, and that search can miss a lower one. The values in HSE06-D3(BJ), rev-vdW-DF2 and RPBE are such single points on r²SCAN+rVV10's structures, and not those methods' own minima or saddles. RPBE has no dispersion term, so can put a state that dispersion binds, as it does a large adsorbed molecule, far too high. Short launches in RPBE start each run, seed its spins, and print the charges of r²SCAN+rVV10's orbitals, which they then hold still. Their energies and forces, of which VASP can warn, aren't used. HSE06's exact exchange is on VASP's coarser grid (PRECFOCK = Fast), which by an estimate puts about 1% of such cases off by 0.02 to 0.05 eV, or over 10% of a small value.", "search": "Paths were searched with the potential PET-MAD (PET-MAD-S 1.6, learned from r²SCAN without spin), with D3(BJ) added. From 1 choice of reacting atoms it relaxed 105 poses with the bonds half made, tried to climb from 11 of them to saddles, and drove the bonds from 10 other starts, and found 11 paths, repeats included. One of the lowest paths was then tried in DFT. Each saddle has a negative curvature in DFT, and was followed down on both sides. A lower path, or another reaction altogether, may exist. Any barrier between the gas and the path's start wasn't searched for in DFT. Beside those counts, a second search from 29 new starts, with another learned potential, offered DFT one further path. The path that is given came from it. The lowest product was also sought by a second search, from new starts.", "clusters": "A value “on a cluster” is the slab's in HSE06-D3(BJ), plus the named method's less HSE06-D3(BJ)'s on C4H10F2N, which is cut from each structure around the reacting atoms, with H on its 9 cut bonds. A gas is its own cluster. Those runs are PySCF's, all-electron and scalar-relativistic (X2C), with density fitting and no counterpoise correction. The functionals are in x2c-TZVPPall with added diffuse functions, and the VV10 and rVV10 terms are evaluated on densities that were converged without them. CCSD(T) is on restricted Hartree–Fock orbitals in x2c-TZVPPall, with a frozen core, and without the empty natural orbitals that MP2 and HSE06 hardly fill. MP2 adds those orbitals and the step to x2c-QZVPPall with diffuse functions, without extrapolating. Whatever the cluster leaves out, such as most of a molecule's binding by dispersion, stays the hybrid's. As a test of the cut, the change from r²SCAN+rVV10 to HSE06-D3(BJ) in the barrier differs by 0.03 eV between cluster and slab, or 3% of that value. In six steps of deposition, ωB97M-V's values on a cluster lay a mean 0.07 eV (6%) from its values on the whole slab in our DFT code, mostly binding more, and 0.19 eV (25%) for one adsorption.", "zero_point_terms": "They are harmonic, from the vibrations of 8 atoms at and around the reacting bonds, with all the others held. DFT's are from central differences of 0.03 Å, which soften the turning of an X–H, so that a free H₂'s or HF's reads up to about 200i cm⁻¹. "}, "known_errors": ["For five abstractions of H from silanes and germane by H or Br atoms in the gas, whose measured activation energies are 0.03 to 0.22 eV, r²SCAN+rVV10 and HSE06-D3(BJ) gave no barrier, and CCSD(T) on r²SCAN+rVV10's paths was 67% too low, so all missed our mark. These checks, and any counts of repeated searches, are from calculations in our DFT code, another code. The quickest 26 of 28 steps that were searched afresh in both codes had the same sort of outcome, though in one a search found only a part of the path. Their r²SCAN+rVV10 barriers and other energies differed by a mean 0.018 eV (under 2%), and by at most 0.05 eV but for two reaction energies (0.13 and 0.28 eV), whose searches probably found different products. The other 2 weren't compared.", "In a random 44 steps with a whole barrier, a harder search from another seed moved that by a mean 0.04 eV (3%), and lowered no highest saddle by over 0.05 eV, but in two it found only a barrier 0.3 or 0.5 eV (5 or 48%) higher. Of eight with a partial or stray path, it lowered one by 1.05 eV (75% of those barriers' mean). Of 11 with no barrier, it gave a saddle in one. ", "Energies are electronic ones, extrapolated to no smearing, with no zero-point, thermal or entropy terms and no spin–orbit coupling. They hold for this slab and coverage, and the slab's size wasn't varied for this case."], "doubts": ["Semilocal DFT spreads an unpaired electron too widely, which usually lowers a radical's barriers, and can remove them.", "Some of these results are doubtful; see the notes after them."], "reacting_bonds": {"mechanism_searched": "The radical takes H from C, and leaves with it.", "site_and_mechanism": "directly", "bonds_to_form": ["N129–H113"], "bonds_to_break": ["C81–H113"]}, "outcome": "One saddle was found on the path. The step's largest rise is from the path's start to the products apart.", "values": [{"quantity": "barrier", "definition": "The energy of the saddle less that of the path's start.", "eV": {"r²SCAN+rVV10": 0.88, "CCSD(T) on a cluster": 1.19, "HSE06-D3(BJ)": 1.02, "rev-vdW-DF2": 0.82, "RPBE": 1.09, "ωB97M-V on a cluster": 1.15}, "agreement": "The slab's 3 methods with dispersion span 0.20 eV, or 23% of r²SCAN+rVV10's value.", "zero_point_term_to_add_eV": {"r²SCAN+rVV10": -0.14}}, {"quantity": "saddle's energy from the gas", "definition": "The energy of the saddle less that of the reactants apart. It's negative where the saddle lies below the gas's level.", "eV": {"r²SCAN+rVV10": 0.73, "CCSD(T) on a cluster": 1.09, "HSE06-D3(BJ)": 0.92, "rev-vdW-DF2": 0.67, "RPBE": 1.1, "ωB97M-V on a cluster": 1.04}, "agreement": "The slab's 3 methods with dispersion agree on the sign, and span 0.25 eV, or 34% of r²SCAN+rVV10's value. RPBE, without dispersion, has the same sign as r²SCAN+rVV10.", "zero_point_term_to_add_eV": {"r²SCAN+rVV10": -0.12}}, {"quantity": "reverse barrier", "definition": "The energy of the saddle less that of the path's end.", "eV": {"r²SCAN+rVV10": 0.05, "CCSD(T) on a cluster": 0.25, "HSE06-D3(BJ)": 0.15, "rev-vdW-DF2": 0.0, "RPBE": 0.12, "ωB97M-V on a cluster": 0.24}, "agreement": "The slab's 3 methods with dispersion span 0.15 eV.", "zero_point_term_to_add_eV": {"r²SCAN+rVV10": -0.13}}, {"quantity": "largest rise", "definition": "Each method's own largest rise from one state to a later one, between the reactants and the products, among the states that it calculated. In r²SCAN+rVV10 it's from the path's start to the products apart.", "eV": {"r²SCAN+rVV10": 1.29, "CCSD(T) on a cluster": 1.27, "HSE06-D3(BJ)": 1.24, "rev-vdW-DF2": 1.28, "RPBE": 1.1, "ωB97M-V on a cluster": 1.26}, "agreement": "The slab's 3 methods with dispersion span 0.05 eV, or 4% of r²SCAN+rVV10's value.", "zero_point_term_to_add_eV": {"r²SCAN+rVV10": 0.0}}, {"quantity": "adsorption energy", "definition": "The energy of the path's start less that of the reactants apart. It's negative where the gas binds, before it reacts. Only places near the reacting sites were searched.", "eV": {"r²SCAN+rVV10": -0.15, "CCSD(T) on a cluster": -0.1, "HSE06-D3(BJ)": -0.1, "rev-vdW-DF2": -0.16, "RPBE": 0.02, "ωB97M-V on a cluster": -0.1}, "agreement": "The slab's 3 methods with dispersion agree on the sign, and span 0.06 eV, or 40% of r²SCAN+rVV10's value.", "zero_point_term_to_add_eV": {"r²SCAN+rVV10": 0.02}}, {"quantity": "reaction energy", "definition": "The energy of the products apart less that of the reactants apart. It's negative where the step releases energy. The surface after was relaxed from this path's end, and may not be in its lowest form.", "eV": {"r²SCAN+rVV10": 1.14, "CCSD(T) on a cluster": 1.17, "HSE06-D3(BJ)": 1.14, "rev-vdW-DF2": 1.12, "RPBE": 1.04, "ωB97M-V on a cluster": 1.15}, "agreement": "The slab's 3 methods with dispersion agree on the sign, and span 0.02 eV, or 2% of r²SCAN+rVV10's value. RPBE, without dispersion, has the same sign as r²SCAN+rVV10.", "zero_point_term_to_add_eV": {"r²SCAN+rVV10": 0.02}}, {"quantity": "reaction energy before anything leaves", "definition": "The energy of the path's end less that of the reactants apart.", "eV": {"r²SCAN+rVV10": 0.67, "CCSD(T) on a cluster": 0.83, "HSE06-D3(BJ)": 0.76, "rev-vdW-DF2": 0.66, "RPBE": 0.99, "ωB97M-V on a cluster": 0.8}, "agreement": "The slab's 3 methods with dispersion agree on the sign, and span 0.10 eV, or 15% of r²SCAN+rVV10's value. RPBE, without dispersion, has the same sign as r²SCAN+rVV10.", "zero_point_term_to_add_eV": {"r²SCAN+rVV10": 0.01}}, {"quantity": "desorption energy of what leaves", "definition": "The energy of the products apart less that of the path's end. It includes the surface's relaxation afterwards, and no barrier to it was searched for.", "eV": {"r²SCAN+rVV10": 0.47, "CCSD(T) on a cluster": 0.33, "HSE06-D3(BJ)": 0.38, "rev-vdW-DF2": 0.46, "RPBE": 0.05, "ωB97M-V on a cluster": 0.35}, "agreement": "The slab's 3 methods with dispersion agree on the sign, and span 0.09 eV, or 19% of r²SCAN+rVV10's value. RPBE, without dispersion, has the same sign as r²SCAN+rVV10.", "zero_point_term_to_add_eV": {"r²SCAN+rVV10": 0.01}}], "notes": ["A separate search over sites and conformers found no product of this equation alone that lies more than 0.05 eV below this path's.", "HSE06-D3(BJ)'s values, and any that build on them, are less sure for the path's start, where r²SCAN+rVV10's gap is under 0.3 eV, since exact exchange on so few k-points can open a false gap."], "states": {"about": "All of these are r²SCAN+rVV10's, unless a key names another method. An atom's number is its place in the cell, and a bonded neighbour is any atom within about 1.3 times the sum of the covalent radii, which at a saddle can be a mere contact. Energies count from the surface before the step, with any arriving gas far away. An imaginary wavenumber is from DFT's curvature along a direction that the optimiser's model gave, so its size is roughly a lower limit. Stiff vibrations are the harmonic ones above 1300 cm⁻¹, of the atoms around the reacting bonds alone. An atom's moment is that within its Voronoi cell. A slab's gap and edges are those of the whole thin slab at its k-points, surface states and underside included, so they aren't the material's own. Those points omit Γ, so they can overstate even the slab's gap, and serve only to compare states. Where a molecule has no bound empty level, its LUMO is a state of its box. The dipole is the whole cell's, and is positive where its positive end is on top. Bader's charges are from VASP's smooth valence density, in basins that critic2 found, and in tests lay up to 0.23 e from those of our DFT code (about 6% of Si's, and 10% of H's). ", "in_order": [{"state": "the surface before the step", "is": "a minimum", "lengths_Å": {"C81–H113": 1.11}, "stiff_vibrations_per_cm": [1313, 1314, 2924], "bonded_neighbours_Å": {"C81": "H113 1.11, C80 1.53, C65 1.53, C77 1.53", "H113": "C81 1.11"}, "bader_charges_e": {"C81": 0.02, "H113": -0.03}, "gap_eV": {"r²SCAN+rVV10": 3.38, "HSE06-D3(BJ)": 3.75}, "band_edges_from_the_vacuum_eV": {"r²SCAN+rVV10": {"highest_filled": -3.98, "lowest_empty": -0.59}, "HSE06-D3(BJ)": {"highest_filled": -4.41, "lowest_empty": -0.66}}, "dipole_e_Å": -0.03}, {"state": "the arriving gas", "is": "a molecule of NF₂", "bonded_neighbours_Å": {"N129": "F130 1.36, F131 1.36"}, "bader_charges_e": {"N129": 0.64}, "moments_muB": {"molecule": 1.0, "N129": 0.79}, "homo_lumo_gap_eV": {"r²SCAN+rVV10": 3.42, "HSE06-D3(BJ)": 5.02}}, {"state": "the path's start", "is": "a minimum", "energy_eV": -0.15, "lengths_Å": {"N129–H113": 2.7, "C81–H113": 1.1}, "stiff_vibrations_per_cm": [1311, 1313, 2959], "bonded_neighbours_Å": {"C81": "H113 1.10, C65 1.53, C80 1.53, C77 1.53", "H113": "C81 1.10", "N129": "F131 1.36, F130 1.36"}, "bader_charges_e": {"C81": 0.02, "H113": -0.02, "N129": 0.61, "sum over the atoms from the gas": -0.04}, "moments_muB": {"cell": 1.0, "N129": 0.77}, "gap_eV": {"r²SCAN+rVV10": 0.04, "HSE06-D3(BJ)": 0.81}, "dipole_e_Å": -0.08}, {"state": "the saddle", "is": "a saddle", "energy_eV": 0.73, "lengths_Å": {"N129–H113": 1.21, "C81–H113": 1.51}, "angles_deg": {"C81–H113–N129": 175}, "imaginary_wavenumber_per_cm": 1252, "stiff_vibrations_per_cm": [1420, 1480], "bonded_neighbours_Å": {"C81": "C80 1.51, C77 1.51, C65 1.51", "H113": "N129 1.21", "N129": "H113 1.21, F131 1.41, F130 1.41"}, "bader_charges_e": {"C81": -0.14, "H113": 0.34, "N129": 0.29}, "moments_muB": {"cell": 1.0, "C81": 0.39, "N129": 0.26}, "gap_eV": {"r²SCAN+rVV10": 1.07, "HSE06-D3(BJ)": 1.85}, "dipole_e_Å": -0.42}, {"state": "the path's end", "is": "a minimum", "energy_eV": 0.67, "lengths_Å": {"N129–H113": 1.07, "C81–H113": 1.93}, "stiff_vibrations_per_cm": [1392, 1502, 2622], "bonded_neighbours_Å": {"C81": "C77 1.50, C80 1.50, C65 1.50", "H113": "N129 1.07", "N129": "H113 1.07, F130 1.41, F131 1.41"}, "bader_charges_e": {"C81": -0.13, "H113": 0.45, "N129": 0.19}, "moments_muB": {"cell": 1.0, "C81": 0.56}, "gap_eV": {"r²SCAN+rVV10": 1.61, "HSE06-D3(BJ)": 2.39}, "dipole_e_Å": -0.45}, {"state": "the surface after the step", "is": "a minimum", "bonded_neighbours_Å": {"C81": "C65 1.50, C77 1.50, C80 1.50"}, "bader_charges_e": {"C81": -0.09}, "moments_muB": {"cell": 1.0, "C81": 0.72}, "gap_eV": {"r²SCAN+rVV10": 2.27, "HSE06-D3(BJ)": 3.02}, "band_edges_from_the_vacuum_eV": {"r²SCAN+rVV10": {"highest_filled": -4.11, "lowest_empty": -1.84}, "HSE06-D3(BJ)": {"highest_filled": -4.52, "lowest_empty": -1.51}}, "dipole_e_Å": -0.09}, {"state": "the leaving gas", "is": "a molecule of NHF₂", "lengths_Å": {"N129–H113": 1.03}, "stiff_vibrations_per_cm": [1341, 1455, 3309], "bonded_neighbours_Å": {"H113": "N129 1.03", "N129": "H113 1.03, F130 1.40, F131 1.40"}, "bader_charges_e": {"H113": 0.46, "N129": 0.22}, "homo_lumo_gap_eV": {"r²SCAN+rVV10": 6.84, "HSE06-D3(BJ)": 8.15}}]}, "structures": {"about": "Positions in Å of the reacting groups and the atoms that hold them, with the vacuum along +z. The minima and saddles are r²SCAN+rVV10's. The slab is periodic in its plane, so two bonded atoms may be printed a cell apart.", "the path's start": "C65 2.52 5.81 11.21; C77 0.00 5.81 11.21; C80 1.26 3.63 11.21; C81 1.26 5.08 11.70; H113 1.26 5.08 12.80; N129 2.01 5.46 15.36; F130 1.71 4.14 15.40; F131 0.79 6.06 15.36", "the saddle": "C65 2.52 5.81 11.22; C77 0.00 5.81 11.23; C80 1.26 3.63 11.23; C81 1.26 5.08 11.63; H113 1.34 5.12 13.14; N129 1.50 5.20 14.34; F130 1.32 3.86 14.71; F131 0.28 5.79 14.72", "the path's end": "C65 2.51 5.81 11.23; C77 0.00 5.81 11.23; C80 1.26 3.63 11.23; C81 1.26 5.08 11.60; H113 1.32 5.12 13.53; N129 1.40 5.16 14.60; F130 1.13 3.82 14.91; F131 0.19 5.81 14.91"}, "notes_on_the_results": {"doubts": ["In the path's start the slab has no gap over its k-points, as where a carrier spreads through it, so its total moment is only the one that was imposed. "]}, "run_times": ["search for the step's paths with the learned potential PET-MAD and D3(BJ) (131 atoms): 1,775 s on 16 vCPUs (AMD EPYC).", "starts for a second search with the learned potential PET-MAD and D3(BJ) (131 atoms): 151 s on 8 vCPUs (AMD EPYC).", "searches for saddles and their ends with a learned potential, and not DFT (131 atoms): 31 s on one shared H100.", "single points on a second search's paths with the learned potential PET-MAD and D3(BJ) (131 atoms): 64 s on 4 vCPUs (AMD EPYC).", "search for the lowest product with the learned potential PET-MAD and D3(BJ) (131 atoms): 117 s on 16 vCPUs (Intel Xeon).", "first guesses at the step's saddles with the learned potential PET-MAD and D3(BJ) (131 atoms): 144 s on 16 vCPUs (Intel Xeon).", "relaxations with a learned potential, and not DFT (127 atoms): 10 s on one shared H100.", "checks of the proposed structures with the learned potential PET-MAD and D3(BJ) (131 atoms): 55 s on 8 vCPUs (AMD EPYC).", "single points of a molecule or a capped cluster in HSE06-D3(BJ), ωB97M-V, r²SCAN+rVV10, in a triple-zeta basis, in PySCF, 7 runs (3 to 17 atoms): 15 to 228 s each on 8 vCPUs (AMD EPYC, Intel Xeon).", "CCSD(T) of a molecule or a capped cluster in a triple-zeta basis, with MP2 in a quadruple-zeta one, in PySCF, 4 runs (3 to 14 atoms): 17 to 118 s each on 8 vCPUs (AMD EPYC, Intel Xeon).", "CCSD(T) of a molecule or a capped cluster in a triple-zeta basis, with MP2 in a quadruple-zeta one, in PySCF, 3 runs (17 atoms): 1,335 to 1,394 s each on 16 vCPUs (AMD EPYC)."]}